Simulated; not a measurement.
{"series": "Knocking Si, kicked with any ligands of its own, off bare α-quartz SiO₂(0001), closed by siloxane bridges, along the normal, after a modification (added HCl)", "what_changes": "the coverage, and with it the site", "about": "These values are gathered from the members' own records, and the series may have further members that aren't given here. A pair of members is compared in the methods that have both. The methods disagree on it if two put it in opposite orders, each by more than any stated margin, and it's otherwise too close to tell if one is within that margin. Signs are counted likewise. A percentage is null where the mean size is within the margin. Agreement between methods doesn't show that they're right.", "quantities": [{"quantity": "the least kick that takes it off, in eV", "methods_and_checks": ["Molecular dynamics in r²SCAN in VASP, on few k-points, with each threshold found to within 3%. Where surfaces are compared, each has one site, chosen for its few bonds to the host, and beside a foreign atom if any is. It needn't be the easiest site. A group's atoms all get the same velocity, and the threshold for a recoil of just one of them could be quite different. A sample was searched again in other functionals. Three thresholds in r²SCAN were checked against electron-beam damage. A threshold's largest part is the energy to free an atom, which was checked by 24 elements' cohesive energies, without zero-point or spin–orbit terms. In r²SCAN those are a mean of 0.36 eV (6%) off, and the differences between elements 0.51 eV (25%), of which 94% have the right sign. The three thresholds meet the marks that were set beforehand, and those differences miss theirs, of 20%. Neither check has a surface of this sort, so it's unchecked."], "members": [{"member": "none: Si from atom 63, with 4 bonds to O", "r²SCAN": 25.6}, {"member": "1 in the cell, or 0.7 per nm²: SiCl from atom 114, with 3 bonds to O", "note": "A weaker kick tears the group apart, so this doesn't show how strongly its leading atom is held. Its own record lists doubts.", "r²SCAN": 35.6}, {"member": "5 in the cell, or 3.5 per nm²: SiCl(OH) from atom 74, with 2 bonds to O", "note": "A weaker kick tears the group apart, so this doesn't show how strongly its leading atom is held. Its own record lists doubts.", "r²SCAN": 26.1}]}, {"quantity": "the frozen removal energy, in eV", "methods_and_checks": ["In VASP, on few k-points. The energy to take the kicked atoms far away with every atom frozen, theirs and the slab's, as single points on the r²SCAN structure. The slab and the free atoms are each neutral, and each the lowest that a few starting spins led to. The other methods start from r²SCAN's electronic states, and only rVV10 has long-range dispersion. Nothing relaxes, so it's more than a desorption energy. It can't be measured."], "members": [{"member": "none: Si from atom 63, with 4 bonds to O", "r²SCAN": 20.8, "r²SCAN+rVV10": 20.95, "PBEsol": 21.22, "RPBE": 19.32, "HSE06": 20.78}, {"member": "1 in the cell, or 0.7 per nm²: SiCl from atom 114, with 3 bonds to O", "note": "Its own record lists doubts.", "r²SCAN": 15.63, "r²SCAN+rVV10": 15.82, "PBEsol": 15.8, "RPBE": 14.26, "HSE06": 15.54}, {"member": "5 in the cell, or 3.5 per nm²: SiCl(OH) from atom 74, with 2 bonds to O", "note": "Its own record lists doubts.", "r²SCAN": 10.76, "r²SCAN+rVV10": 11.09, "PBEsol": 10.76, "RPBE": 9.3, "HSE06": 10.43}], "agreement": {"margin": 0.1, "all methods": {"on_each_member's_sign": {"agree": 3, "disagree": 0}, "on_each_pair's_order": {"agree": 3, "disagree": 0}}, "r²SCAN+rVV10 against r²SCAN": {"on_each_member's_sign": {"agree": 3, "disagree": 0}, "on_each_pair's_order": {"agree": 3, "disagree": 0}, "mean_difference": 0.223, "mean_absolute_difference_as_percent_of_the_mean_size": 1.4, "mean_absolute_difference_in_changes_between_members_as_percent_of_their_mean_size": 1.8}, "PBEsol against r²SCAN": {"on_each_member's_sign": {"agree": 3, "disagree": 0}, "on_each_pair's_order": {"agree": 3, "disagree": 0}, "mean_difference": 0.197, "mean_absolute_difference_as_percent_of_the_mean_size": 1.3, "mean_absolute_difference_in_changes_between_members_as_percent_of_their_mean_size": 4.2}, "RPBE against r²SCAN": {"on_each_member's_sign": {"agree": 3, "disagree": 0}, "on_each_pair's_order": {"agree": 3, "disagree": 0}, "mean_difference": -1.44, "mean_absolute_difference_as_percent_of_the_mean_size": 9.1, "mean_absolute_difference_in_changes_between_members_as_percent_of_their_mean_size": 1.1}, "HSE06 against r²SCAN": {"on_each_member's_sign": {"agree": 3, "disagree": 0}, "on_each_pair's_order": {"agree": 3, "disagree": 0}, "mean_difference": -0.147, "mean_absolute_difference_as_percent_of_the_mean_size": 0.9, "mean_absolute_difference_in_changes_between_members_as_percent_of_their_mean_size": 3.1}}}]}